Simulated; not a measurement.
{"formula": "BaSrInSbO6", "space_group": "F-43m", "property": "second-order optical susceptibility", "method": {"name": "r²SCAN perturbation theory to third order, for the electrons at low frequency with the ions held", "program": "The DFT code, with our own scripts for the figures over directions", "known_error": "In our tests on 17 crystals with gaps over 1.5 eV in r²SCAN, a main entry was typically 15% from the one measured with infrared light and at worst 3 times it, in NaNO₂, and small entries were far rougher."}, "notes": ["The response has local fields but no excitons, and keeps r²SCAN's own gap, which is about 1.9 eV on its k-mesh, though a mesh can miss the band edges.", "d is half of χ⁽²⁾, in Voigt's notation with x, y and z along a, b and c. Symmetry, and Kleinman's at low frequency, gives the entries that aren't listed, and all change sign in the inverted crystal.", "A powder's d is Kurtz and Perry's root mean square over orientations, which ignores phase matching. The largest d is a size, without its sign.", "Miller's ratio is the powder's d over the cube of the mean linear susceptibility.", "A direction in square brackets is a lattice vector's.", "The values leave out spin–orbit coupling.", "The remaining notes are on the crystal's structure and ground state.", "The gap of an oxide of Zn, Cd, In or tetravalent Sn in r²SCAN is often half the real one."], "caution": "Some of these results are doubtful; see the notes after them.", "values": {"powder_d_pm_per_V": 0.16, "largest_d_with_pump_and_harmonic_polarised_alike_pm_per_V": 0.22, "light_polarised_for_that_d": "along [111]", "d_pm_per_V": {"d14": -0.19}, "refractive_index": 2.011, "miller_ratio_pm_per_V": 0.006}, "structure": {"cell": {"a": 8.221}, "sites": [["Ba", "4a", 0, 0, 0], ["Sr", "4b", 0.5, 0.5, 0.5], ["In", "4c", 0.25, 0.25, 0.25], ["Sb", "4d", 0.75, 0.75, 0.75], ["O", "24g", 0.5095, 0.25, 0.25]], "relaxed_in": "r²SCAN", "starting_structure": "a calculated one from the Materials Project"}, "ground_state": {"method": "r²SCAN", "program": "dft", "energy_above_hull_meV_per_atom": 24, "magnetic_order": "none"}, "notes_on_the_results": {"notes": ["A vibration at Γ is imaginary, at 126i cm⁻¹, so in r²SCAN the crystal would distort, unless zero-point motion or heat holds it. The values are for the structure as it stands."]}, "run_times": {"this_property": ["r²SCAN DFPT Raman tensors and χ⁽²⁾ with their ground state (10 atoms, 4×4×4 k-mesh, 6×6×6 k-mesh for the density and further k-points of its own for the field's response): 76 s on 16 vCPUs (Intel Xeon)."]}}